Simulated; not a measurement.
{"formula": "Li2UZr2S6", "space_group": "C2/m", "property": "relaxed structure and formation energy", "method": {"name": "r²SCAN", "program": "dft", "known_error": "On compounds of Pa to Cm in our tests, with or without rVV10, it missed over 50 measured formation enthalpies by 0.07 to 0.08 eV per atom and 147 volumes by 2.2% on average. Its competing phases and elements may have used any of our builds. Put on one zero, their energies agreed within 0.13 meV per atom in nine of ten, but about one magnetic run in fifty ended in another state."}, "notes": ["A learned potential took the relaxation's first steps, and DFT finished it. No distortion of lower symmetry was looked for, except any that an order of spins or orbitals brings, so the crystal may be unstable against one.", "The values with spin–orbit coupling rest on a further run, with no atom moved and the spins started along c. All the others leave it out. With Pa to Cm we haven't tested the coupling's effect on the formation energy against measurement, and it can differ much between functionals and between programs.", "The hull is built from a list of measured and predicted phases of these elements, in the same method. Most of those were relaxed by a learned potential and then loosely by DFT, which in a few left the potential's cell as it was.", "In our tests the cohesive energies of 22 transition metals missed by 0.4 eV per atom on average, and a compound carries its elements' errors in proportion.", "In our tests the cohesive energies of Th to Cm missed by up to 1 eV per atom.", "The states at the Fermi level are averaged over about 0.1 eV.", "A label such as S1 counts that element's sites, in the structure's order.", "The formation energy is relative to bcc Li, α-U, ω-Zr (lower in r²SCAN than its usual form) and orthorhombic S₈.", "Our list of phases has no other structure of this formula, so none was compared.", "A partly filled 5f shell has several states in r²SCAN, and a calculation can end in one that is up to 0.1 eV per atom above the lowest, with another gap and another ranking of the magnetic orders. In our tests, r²SCAN's volumes for metals with moments on uranium ran from 4% too small to 7% too large.", "The moments on uranium are the spins alone, without the orbital moment, which opposes the spin and is usually as large or larger. The real moments on uranium, and their order, may be quite different, and in many such metals they vanish.", "Uranium has no stable isotope, so this crystal is radioactive.", "DFT can miss strong correlation in the 5f bands of uranium, so the real states at the Fermi level may be quite different.", "r²SCAN can give a metal moments that are too large, or that the real one lacks, and can choose the wrong order."], "values": {"formation_energy_eV_per_atom": -1.762, "energy_above_hull_meV_per_atom": 50, "cohesive_energy_eV_per_atom": 5.19, "band_gap_eV": 0.0, "states_at_fermi_level_per_eV_per_atom": 0.35, "unenhanced_sommerfeld_coefficient_mJ_per_K2_per_mol_of_atoms": 0.81, "density_g_per_cm3": 4.57, "volume_Å3_per_atom": 20.7, "magnetic_order": "antiferromagnetic", "kind_of_order_is_decided_in_this_method": true, "net_moment_μB_per_formula_unit": 0.0, "formation_energy_with_spin_orbit_eV_per_atom": -1.759, "band_gap_with_spin_orbit_eV": 0.0, "states_at_fermi_level_with_spin_orbit_per_eV_per_atom": 0.35, "dimensions_of_bonding": 3, "is_polar": false, "nearest_neighbours_Å": {"Li–S": 2.57, "Zr–S": 2.6, "U–S": 2.73}, "neighbours": {"Li": "6 S (2 at 2.57, 2 at 2.72 and 2 at 2.73 Å) [LiS₆ octahedron, angles 87 to 95°]", "U": "6 S (2 at 2.73 and 4 at 2.75 Å) [US₆ octahedron, angles 86 to 94°]", "Zr": "6 S (2 at 2.60, 2 at 2.61 and 2 at 2.62 Å) [ZrS₆ octahedron, angles 87 to 94°]", "S1": "2 Zr at 2.61 Å, 1 U at 2.73 Å and 2 Li at 2.73 Å", "S2": "2 Li at 2.57 and 2.72 Å, 2 Zr at 2.60 and 2.62 Å and 1 U at 2.75 Å"}, "shortest_distances_of_other_pairs_Å": {"Li–Li": 3.72, "Zr–Zr": 3.73, "U–Zr": 3.74, "Li–Zr": 3.78, "Li–U": 3.81}, "lowest_mixture_of_other_formulas": [{"formula": "LiZrS2", "space_group": "P6_3/mmc", "share_of_atoms": 0.364, "formation_energy_eV_per_atom": -1.772, "structure_is_from": "Alexandria"}, {"formula": "U2ZrS5", "space_group": "Pnma", "share_of_atoms": 0.364, "formation_energy_eV_per_atom": -1.914, "structure_is_from": "the Materials Project"}, {"formula": "Li2ZrS3", "space_group": "C2/m", "share_of_atoms": 0.273, "formation_energy_eV_per_atom": -1.732, "structure_is_by_analogy": true}], "energy_above_that_mixture_meV_per_atom": 50}, "structure": {"cell": {"a": 6.474, "b": 11.319, "c": 6.586, "beta": 109.36}, "sites": [["Li", "4g", 0, 0.1691, 0], ["U", "2c", 0, 0, 0.5], ["Zr", "4h", 0, 0.3353, 0.5], ["S", "4i", 0.265, 0, 0.2519], ["S", "8j", 0.246, 0.323, 0.2556]], "relaxed_in": "r²SCAN", "before_relaxation": {"source": "a calculated one from the Alexandria database", "space_group": "C2/m", "cell": {"a": 6.433, "b": 11.187, "c": 6.621, "beta": 109.03}, "sites": [["Li", "4g", 0, 0.1682, 0], ["U", "2c", 0, 0, 0.5], ["Zr", "4h", 0, 0.3353, 0.5], ["S", "4i", 0.2573, 0, 0.2516], ["S", "8j", 0.2485, 0.3274, 0.2541]]}}, "notes_on_the_results": {"notes": ["Through its 6 S, Li shares edges with 3 Li, 2 U and 4 Zr, and corners with 2 U and 4 Zr. Through its 6 S, U shares edges with 4 Li and 6 Zr, and corners with 4 Li. Through its 6 S, Zr shares edges with 4 Li, 3 U and 3 Zr, and corners with 4 Li."]}, "run_times": {"relaxation_and_ground_state": ["The learned potential PET-OMat, first guess at the structure, which DFT may not use (11 atoms): 7 s on 4 vCPUs (AMD EPYC).", "r²SCAN single point, 2 runs (11 atoms): 13 s (160 k-points, light settings) and 18 s (45 k-points, spin-polarised) on 4 vCPUs (Intel Xeon).", "r²SCAN single point, 2 runs (22 atoms, 90 k-points, spin-polarised, light settings): 43 to 71 s each on 16 vCPUs (Intel Xeon).", "r²SCAN relaxation (11 atoms, 192 k-points, spin-polarised, 7 steps): 3.0 min on 16 vCPUs (Intel Xeon).", "r²SCAN single point, 9 runs (spin-polarised): from 15 s (11 atoms, 180 k-points, light settings) to 1.8 min (22 atoms, 256 k-points) on 16 vCPUs (Intel Xeon), summing to 7.4 min.", "r²SCAN single point with band energies (22 atoms, 256 k-points, bands at 162 k-points, spin-polarised): 3.9 min on 16 vCPUs (Intel Xeon).", "r²SCAN single point with density of states (22 atoms, 54 k-points, 432-point k-mesh for the density of states, spin-polarised): 62 s on 16 vCPUs (Intel Xeon).", "r²SCAN+SOC single point with density of states (22 atoms, 54 k-points, 432-point k-mesh for the density of states): 2.8 min on 16 vCPUs (Intel Xeon).", "Together these used 5.4 vCPU-hours."]}}